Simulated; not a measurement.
{"formula": "CsLiZrCl6", "space_group": "P-31c", "property": "band gap", "method": {"name": "HSE06, without phonons or spin–orbit coupling, but for the values that name the coupling", "program": "dft"}, "structure": {"cell": {"a": 6.507, "c": 15.472}, "sites": [["Cs", "2b", 0, 0, 0], ["Li", "2c", "1/3", "2/3", 0.25], ["Zr", "2d", "2/3", "1/3", 0.25], ["Cl", "12i", 0.0082, 0.3736, 0.6574]], "relaxed_in": "r²SCAN+rVV10", "starting_structure": "a calculated one from the Alexandria database"}, "values": {"band_gap_eV": 5.12, "gap_type": "direct", "valence_top_at": "M", "conduction_bottom_at": "M", "least_direct_gap_eV": 5.12, "band_gap_with_spin_orbit_eV": 5.11}, "ground_state": {"method": "r²SCAN+rVV10", "program": "dft", "energy_above_hull_meV_per_atom": 47, "band_gap_eV": 4.2, "magnetic_order": "none"}, "notes_on_the_results": {"notes": ["The conduction bands are as low at Γ, to within 0.01 eV.", "The gap with spin–orbit coupling is HSE06's, less the 0.01 eV that the coupling takes from the gap in r²SCAN on this structure."], "on_the_method": {"known_error": "In our tests on ten ionic halides to which it gave 4 to 6 eV, HSE06 was 1.1 to 2.6 eV narrower than the measured band gap."}}, "run_times": {"this_property": ["HSE06 single point with band energies (18 atoms, 12 k-points, bands at 2 k-points): 27 s on 16 vCPUs (Intel Xeon).", "r²SCAN single point, 2 runs (18 atoms): 10 s (32 k-points) and 16 s (75 k-points) on 4 vCPUs (Intel Xeon).", "r²SCAN single point with band energies (18 atoms, 32 k-points, bands at 19 k-points): 20 s on 16 vCPUs (Intel Xeon).", "r²SCAN single point with band energies (18 atoms, 32 k-points, bands at 8 k-points): 13 s on 4 vCPUs (Intel Xeon).", "r²SCAN+SOC single point with band energies (18 atoms, 32 k-points, with a search for the band edges over many further k-points): 7 s on 16 vCPUs (AMD EPYC).", "Together these used 17 vCPU-minutes.", "Of these, the runs added for a study of the band edges with spin–orbit coupling (methods run: r²SCAN, r²SCAN+SOC) used 9.8 vCPU-minutes.", "A calculation may also rest on runs that weren't added for it."]}}